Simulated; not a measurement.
{"formula": "CsY10C4I18", "space_group": "P-1", "property": "Bader charges", "method": {"name": "r²SCAN+rVV10, with Bader's analysis of the density", "program": "our DFT code", "known_error": "In our tests on over 100 crystals, our DFT code's and VASP's mean charges of an element differed by 0.01 e in the median, and by about 0.3 e at most, in perchlorates, where our DFT code's match a calculation with all the electrons."}, "notes": ["Sites are numbered by element in the order of the structure's list, and are given only where an element's atoms differ by 0.05 e or more.", "A Bader charge is not an oxidation state: in a salt it's usually smaller, and in an alloy it also counts how the atoms share the space.", "Our own script averages the atoms' charges, and gives any maximum of the density on a bond between two like atoms of a non-metal or metalloid to those atoms.", "The values leave out spin–orbit coupling.", "The remaining notes are on the crystal's structure and ground state.", "r²SCAN+rVV10 can choose the wrong magnetic order, or give one to a crystal that really has none."], "caution": "The crystal's structure or ground state is in some doubt; see the notes after the results.", "structure": {"cell": {"a": 11.118, "b": 11.19, "c": 11.316, "alpha": 67.02, "beta": 87.28, "gamma": 60.87}, "sites": [["Cs", "1a", 0, 0, 0], ["Y", "2i", 0.1729, 0.2772, 0.2084], ["Y", "2i", 0.2214, 0.3546, 0.4864], ["Y", "2i", 0.3921, 0.944, 0.4989], ["Y", "2i", 0.4081, 0.3949, 0.207], ["Y", "2i", 0.4627, 0.9647, 0.8246], ["C", "2i", 0.3468, 0.2217, 0.3785], ["C", "2i", 0.4236, 0.1447, 0.3017], ["I", "2i", 0.0576, 0.5269, 0.6701], ["I", "2i", 0.108, 0.0384, 0.3401], ["I", "2i", 0.1403, 0.5711, 0.9956], ["I", "2i", 0.1756, 0.0961, 0.6709], ["I", "2i", 0.2371, 0.6289, 0.3174], ["I", "2i", 0.2733, 0.1448, 0.9967], ["I", "2i", 0.3302, 0.6859, 0.6538], ["I", "2i", 0.4303, 0.7009, 0.0053], ["I", "2i", 0.4783, 0.2481, 0.6717]], "relaxed_in": "r²SCAN+rVV10", "starting_structure": "a measured one from the Crystallography Open Database"}, "values": {"mean_charges_e": {"Cs": 0.86, "Y": 1.82, "C": -1.56, "I": -0.71}, "charges_of_unlike_sites_e": {"Y1": 1.81, "Y2": 1.85, "Y3": 1.78, "Y4": 1.81, "Y5": 1.84, "I1": -0.72, "I2": -0.68, "I3": -0.73, "I4": -0.72, "I5": -0.7, "I6": -0.74, "I7": -0.67, "I8": -0.73, "I9": -0.7}, "mean_basin_volumes_Å3": {"Cs": 42.3, "Y": 15.9, "C": 16.3, "I": 47.0}}, "ground_state": {"method": "r²SCAN+rVV10", "program": "our DFT code", "energy_above_hull_meV_per_atom": 0, "magnetic_order": "ferromagnetic", "kind_of_order_is_decided_in_this_method": false}, "notes_on_the_results": {"notes": ["The remaining notes are on the crystal's structure and ground state.", "The magnetic order is undecided, since a rougher run with opposed spins, which are slight within the atomic spheres, ended near or below parallel spins and wasn't followed up.", "In r²SCAN+rVV10, a gap as narrow as this crystal's is often half the real one, or less."]}, "run_times": {"this_property": ["Our DFT code, r²SCAN+rVV10 single point with Bader charges (33 atoms, 48 k-points, spin-polarised): 6.1 min on 16 vCPUs (Intel Xeon)."]}}